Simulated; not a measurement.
{"formula": "BiGeSbO6", "space_group": "P-31c", "property": "relaxed structure and formation energy", "method": {"name": "r²SCAN", "program": "dft", "known_error": "On oxides and halides in our tests, it missed measured formation enthalpies by 0.07 eV per atom and volumes by 1% on average. Its competing phases and elements may have used any of our builds. Put on one zero, their energies agreed within 0.13 meV per atom in nine of ten, but about one magnetic run in fifty ended in another state."}, "notes": ["A learned potential took the relaxation's first steps, and DFT finished it. No distortion of lower symmetry was looked for, except any that an order of spins or orbitals brings, so the crystal may be unstable against one.", "The values with spin–orbit coupling rest on a further run, with no atom moved. All the others leave it out. In our tests on four compounds of Pb, formation energies lay 0.12 eV per atom below measured enthalpies on average without the coupling, and 0.03 below with it.", "The hull is built from a list of measured and predicted phases of these elements, in the same method. Most of those were relaxed by a learned potential and then loosely by DFT, which in a few left the potential's cell as it was.", "Without spin–orbit coupling, which lowers free atoms of Tl, Pb, Bi and Po, the cohesive energy is too high.", "Our list of phases has no other structure of this formula, so none was compared.", "With spin–orbit coupling a gap in r²SCAN is usually too narrow, so it needn't be nearer the real one than the gap without."], "values": {"formation_energy_eV_per_atom": -1.614, "energy_above_hull_meV_per_atom": 3, "cohesive_energy_eV_per_atom": 4.48, "band_gap_eV": 3.02, "gap_is_direct": false, "least_direct_gap_eV": 3.44, "density_g_per_cm3": 7.23, "volume_Å3_per_atom": 12.74, "magnetic_order": "none", "formation_energy_with_spin_orbit_eV_per_atom": -1.548, "band_gap_with_spin_orbit_eV": 2.52, "least_direct_gap_with_spin_orbit_eV": 2.83, "dimensions_of_bonding": 3, "is_polar": false, "nearest_neighbours_Å": {"Ge–O": 1.9, "Sb–O": 1.98, "Bi–O": 2.39}, "neighbours": {"Bi": "6 O at 2.39 Å [BiO₆ octahedron]", "Ge": "6 O at 1.90 Å [GeO₆ octahedron, angles 83 to 95°]", "Sb": "6 O at 1.98 Å [SbO₆ octahedron, angles 78 to 95°]", "O": "1 Ge at 1.90 Å, 1 Sb at 1.98 Å (Ge–O–Sb 99°) and 1 Bi at 2.39 Å"}, "shortest_distances_of_other_pairs_Å": {"Ge–Sb": 2.97, "Bi–Ge": 3.88, "Bi–Sb": 3.88}, "lowest_mixture_of_other_formulas": [{"formula": "BiSbO4", "space_group": "C2/c", "share_of_atoms": 0.667, "formation_energy_eV_per_atom": -1.516, "structure_is_from": "the Materials Project"}, {"formula": "GeO2", "space_group": "P4_2/mnm", "share_of_atoms": 0.333, "formation_energy_eV_per_atom": -1.818, "structure_is_from": "the Materials Project"}], "energy_above_that_mixture_meV_per_atom": 3}, "structure": {"cell": {"a": 5.139, "c": 10.026}, "sites": [["Bi", "2b", 0, 0, 0], ["Ge", "2c", "1/3", "2/3", 0.25], ["Sb", "2d", "2/3", "1/3", 0.25], ["O", "12i", 0.0121, 0.378, 0.1433]], "relaxed_in": "r²SCAN", "before_relaxation": {"source": "a calculated one from the Alexandria database", "space_group": "P-31c", "cell": {"a": 5.206, "c": 10.096}, "sites": [["Bi", "2b", 0, 0, 0], ["Ge", "2c", "1/3", "2/3", 0.25], ["Sb", "2d", "2/3", "1/3", 0.25], ["O", "12i", 0.0117, 0.3774, 0.1424]]}}, "notes_on_the_results": {"notes": ["Through its 6 O, Bi shares corners with 6 Ge and 6 Sb. Through its 6 O, Ge shares edges with 3 Sb, and corners with 6 Bi. Through its 6 O, Sb shares edges with 3 Ge, and corners with 6 Bi.", "The formation energy is relative to rhombohedral Bi, diamond Ge, rhombohedral Sb and O₂ molecules.", "The relaxed crystal is itself among the listed phases, one from Alexandria.", "No moments survive from a start with parallel spins.", "The band gap is indirect, from a point near k = (0.33, 0.33, 0.35) to Γ. The least direct gap lies at Γ. Here k is in the reciprocal axes of the conventional cell.", "Without spin–orbit coupling, a wide gap in r²SCAN of an oxide of Bi is typically within about 10% of the measured edge of absorption."]}, "run_times": {"relaxation_and_ground_state": ["The learned potential PET-MAD, first guess at the structure, which DFT may not use (18 atoms): 15 s on 4 vCPUs (AMD EPYC).", "r²SCAN single point, 3 runs (18 atoms): from 7 s (32 k-points) to 16 s (256 k-points) on 4 vCPUs (AMD EPYC), summing to 37 s.", "r²SCAN relaxation (18 atoms, 48 k-points, 5 steps): 12 s on 4 vCPUs (AMD EPYC).", "r²SCAN single point with band energies, 3 runs (18 atoms, 48 k-points): from 9 s (bands at 15 k-points) to 13 s (bands at 21 k-points) on 4 vCPUs (AMD EPYC), summing to 33 s.", "r²SCAN+SOC single point with band energies, 2 runs (18 atoms, 32 k-points): 11 s (with a search for the band edges over many further k-points) and 12 s (bands at 9 k-points) on 16 vCPUs (AMD EPYC).", "Together these used 13 vCPU-minutes."]}}